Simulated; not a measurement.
{"formula": "AgP2", "space_group": "P2_1/c", "property": "surface energy and band edges", "of": {"face": "(0 0 1)", "termination": "P, with Ag at 0.10 Å beneath it as cut"}, "method": {"name": "r²SCAN on a slab, with HSE06 for the band edges that are marked so", "program": "dft", "known_error": "In our tests on ten faces, ionisation energies were on average 0.4 eV off in HSE06 and 0.8 in r²SCAN, and up to 1.1 and 1.7 too low (MgO), and seven faces' affinities 0.3 and 0.4 eV off on average, and up to 0.9 and 1.2; the surface energy is untested."}, "notes": ["The band edges are the crystal's own, and leave out the face's states in the gap.", "The cut breaks 12.7 Ag–P (2.50 to 2.69 Å), 3.2 Ag–Ag (2.81 Å) and 3.2 P–P (2.24 Å) bonds per nm², for the two new faces together.", "The slab is bare and stoichiometric. A learned potential (PET-OMat) chose its cut and starting positions, from which r²SCAN relaxed it, with its middle held. A reconstruction may have been missed."], "values": {"surface_energy_J_per_m2": 0.72, "ionisation_energy_eV": 4.79, "electron_affinity_eV": 3.98, "ionisation_energy_hse06_eV": 4.99, "electron_affinity_hse06_eV": 3.77, "gap_at_face_eV": 0.19, "empty_surface_states_below_conduction_bottom_eV": 0.62, "tensile_surface_stress_averaged_over_directions_N_per_m": 0.8, "outer_atoms_move_out_from_slab_middle_A": {"P": {"least": -0.3, "greatest": 0.16}}}, "structure": {"cell": {"a": 6.212, "b": 5.083, "c": 7.842, "beta": 113.36}, "sites": [["Ag", "4e", 0.142, 0.0494, 0.4016], ["P", "4e", 0.276, 0.7298, 0.6998], ["P", "4e", 0.4114, 0.0942, 0.0843]], "relaxed_in": "r²SCAN", "starting_structure": "a measured one from the Crystallography Open Database", "slab": {"atoms": 72, "thickness_A": 21.6, "surface_cell": {"a": 8.03, "b": 8.03, "gamma": 78.6}}}, "ground_state": {"method": "r²SCAN", "program": "dft", "energy_above_hull_meV_per_atom": 0, "magnetic_order": "none"}, "notes_on_the_results": {"notes": ["Relaxing doubles the face's cell.", "The remaining notes are on the crystal's structure and ground state.", "At its size, the gap in r²SCAN is typically 20 to 40% too narrow, by our tests, and can be under half the real one."]}, "run_times": {"this_property": ["The learned potential PET-OMat, first guess at the structure, which DFT may not use (12 atoms): 8 s on 4 vCPUs (Intel Xeon).", "The learned potential PET-OMat, screening and relaxations of candidate slabs, 3 runs (at most 128 atoms): from 36 s (1 face) to 3.4 min (12 faces) on 16 vCPUs, summing to 5.2 min.", "r²SCAN relaxation in a fixed cell, 10 runs (cell with vacuum): from 14 s (24 atoms, 15 k-points, 5 steps) to 96 s (36 atoms, 40 k-points, 7 steps) on 16 vCPUs (AMD EPYC), summing to 6.6 min.", "r²SCAN single point, 12 runs: from 8 s (24 atoms, 12 k-points, cell with vacuum) to 91 s (36 atoms, 77 k-points, cell with vacuum) on 16 vCPUs (AMD EPYC), summing to 6.2 min.", "r²SCAN single point, 3 runs: from 16 s (12 atoms, 144 k-points) to 36 s (24 atoms, 12 k-points, cell with vacuum) on 4 vCPUs (AMD EPYC), summing to 69 s.", "r²SCAN single point with band energies, 2 runs (cell with vacuum): 49 s (36 atoms, 24 k-points, bands at 22 k-points) and 84 s (72 atoms, 16 k-points, bands at 20 k-points) on 16 vCPUs (AMD EPYC).", "r²SCAN single point with band energies, 2 runs (12 atoms, bands at 1 k-point): 9 s (72 k-points) and 9 s (90 k-points) on 4 vCPUs (AMD EPYC).", "HSE06 single point with band energies (12 atoms, 72 k-points, bands at 4 k-points): 40 s on 16 vCPUs (AMD EPYC).", "HSE06 single point, 4 runs (cell with vacuum): from 4.5 min (24 atoms, 12 k-points) to 17 min (48 atoms, 4 k-points) on 16 vCPUs (AMD EPYC), summing to 42 min.", "Together these used 17 vCPU-hours.", "These runs were for 4 cuts of its faces together."]}}